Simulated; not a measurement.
{"material": "amorphous InGaZnO₄", "defect": "Nb in place of Zn", "method": "These results are calculated by density functional theory, in the hybrid HSE06 unless a key names another functional. The film is modelled by 6 periodic cells, with no surface, which were chosen from 8 for a low energy and a wide gap. First the learned potential PET-MAD-S 1.6 quenched them from the melt at about 60 K/ps, with springs to keep hot anions from pairing. r²SCAN then aged each by keeping whichever of over 100 local disturbances lowered it, and r²SCAN+rVV10 relaxed it to zero stress. Plain r²SCAN then relaxed its atoms once more. Each site is a random Zn atom of a cell. The film only relaxes about the defect, and isn't melted or annealed with it, so an impurity that was there during growth may be bonded otherwise. Our plane-wave PAW DFT code relaxed each charge at fixed volume and spin, first in r²SCAN (500 eV) from distorted starts and from the neighbouring charges' structures, and then in HSE06 (450 eV) from the best of those, at the k-point (¼, ¼, ¼), with Γ too for the band edges. Spin–orbit coupling and zero-point motion are left out. Charged cells have Kumagai and Oba's correction, and vertical levels that of Gake et al., both in our own code, with the film's dielectric constants from perturbation theory in r²SCAN, at Γ in one to three of its cells.", "known_error": "In our tests, mostly on vacancies, H and main-group guests in oxides and nitrides, a site's thermodynamic level in HSE06 moved by 0.05 eV in VASP at the same structures (root mean square), by 0.2 in a cell four times as large, and by 0.2 with 60% more starts, which moved a mean of six sites by 0.1. Most hardly moved, and a few by 1 eV or more. Those starts moved HSE06's vertical levels by 0.4 eV, and formation energies in both HSE06 and r²SCAN by 0.2, apart from two sites in Si₃N₄. Where we compared them, HSE06's gaps of such cells lay from about 1.5 eV under measured ones (SiO₂ and AlN) to about 1 over (Nb₂O₅), so whether a level near an edge is in a real film's gap isn't settled.", "check_against_measurements": "In HSE06, eleven vertical levels in amorphous oxides were 0.9 eV from measured absorption, photoemission and detrapping energies (root mean square), which misses our bar of 0.6, though an absorption also has the attraction that these leave out. The error in a change was 1.2 eV, against 2.1 for predicting none. HSE06's thermodynamic levels in two silicate glasses failed against redox potentials in melts: under 80% of pairs were in order, and changes were worse than predicting none. A melt compensates each charge and these cells don't, and the errors follow the defect's charge, by about 1 eV for each unit.", "definitions": "A level is the Fermi level at which two relaxed charges are equal in energy, whatever barrier lies between them. A vertical level keeps the atoms of its first charge, and has no attraction between electron and hole. Each method's edges are its own highest filled and lowest empty levels of the same cell with nothing added. They can be tail states, and they and the film's own traps can lie on the miscoordinated atoms that a fast quench leaves. U is the level at which a charge gains an electron less that at which it loses one. It is given only at sites where every carrier is on or beside the defect, and the spin on the Nb changes in both steps with no bond between anions made or broken, so its mean needn't be the difference of the mean levels. A carrier counts as spread if under about half of it lies in a sphere of 15 atoms' volume. So small a cell can't hold a shallow, hydrogen-like state. A state with no unpaired electron is spin-restricted. Each method has its own state of each charge, which is the lowest that it found, except that one with a spread carrier has to be 0.7 eV lower to count, and one with a carrier trapped elsewhere 0.5 eV. Charges that weren't tried can be lower, as the film itself can trap further carriers. A bond is any contact within 0.45 Å of the covalent radii's sum that no third atom bridges at over 80°. Formation energies have the Fermi level at the method's own valence edge, and exchange atoms with bcc Nb and hcp Zn. They leave out what the glass itself gained, where undoing the defect shows a gain. If the Nb held all the change, its formal valence would be the charge plus 2. An atom's spin or share is that in its Voronoi cell.", "charges_tried": ["+3", "+2", "+1", "0"], "site": "3 of 6", "place_angstrom": [9.83, 5.36, 3.58], "bonds_of_the_Zn_that_was_there_in_r2scan": "O at 2.00, O at 2.11, O at 2.14, O at 2.18, O at 2.19 Å", "the_host_cells_atoms_by_number_of_bonds_in_r2scan": {"Ga": {"4": 9, "5": 6}, "In": {"5": 5, "6": 10}, "O": {"3": 24, "4": 36}, "Zn": {"4": 10, "5": 5}}, "structure_before_relaxing_made_from_the_r2scan_host": {"lattice_angstrom": [[11.193, -0.262, -0.136], [-0.263, 10.803, -0.078], [-0.131, -0.079, 10.673]], "positions_angstrom": {"Ga1": [0.13, 7.38, 0.63], "Ga2": [2.57, 9.74, 6.59], "Ga3": [3.86, 1.04, 4.49], "Ga4": [5.54, 6.13, 0.78], "Ga5": [6.96, 1.76, 7.5], "Ga6": [9.32, 9.32, 11.38], "Ga7": [7.17, 3.53, 2.09], "Ga8": [4.3, 9.15, 3.38], "Ga9": [9.48, 0.46, 6.67], "Ga10": [1.56, 3.1, 3.45], "Ga11": [9.74, 8.74, 3.86], "Ga12": [3.21, 8.13, 0.65], "Ga13": [6.94, 7.1, 3.56], "Ga14": [5.36, 2.3, 10.32], "Ga15": [8.97, 8.47, 6.85], "In16": [2.09, 1.77, 6.79], "In17": [7.76, 2.2, 4.61], "In18": [4.68, 3.79, 7.03], "In19": [1.55, 6.71, 3.29], "In20": [4.29, 6.9, 5.77], "In21": [10.52, 3.91, 1.05], "In22": [4.56, 4.21, 3.6], "In23": [0.8, 10.43, 9.0], "In24": [10.08, 5.67, 8.34], "In25": [3.47, 1.12, 1.37], "In26": [7.38, 5.16, 6.05], "In27": [1.71, 4.87, 6.41], "In28": [4.36, 10.01, 8.98], "In29": [6.05, 9.75, 5.97], "In30": [10.47, 2.58, 8.89], "O31": [6.67, 5.79, 10.16], "O32": [5.87, 8.57, 9.52], "O33": [6.16, 5.68, 4.44], "O34": [0.9, 1.2, 2.87], "O35": [2.98, 0.22, 8.07], "O36": [9.38, 7.53, 10.98], "O37": [10.04, 7.03, 6.79], "O38": [8.85, 4.21, 4.88], "O39": [2.71, 8.86, 9.72], "O40": [5.22, -0.16, 4.45], "O41": [5.42, 5.82, 7.2], "O42": [2.51, 4.77, 2.8], "O43": [8.6, 4.72, 1.95], "O44": [3.66, 4.84, 5.39], "O45": [9.15, 9.92, 8.02], "O46": [8.77, 7.16, 3.83], "O47": [5.62, 4.69, 1.85], "O48": [3.22, 7.77, 4.12], "O49": [0.42, 6.83, 9.6], "O50": [-0.2, 3.56, 3.12], "O51": [3.35, 2.34, 3.22], "O52": [8.77, 1.85, 7.92], "O53": [-0.13, 6.12, 1.99], "O54": [9.45, 4.27, 9.84], "O55": [0.45, 5.91, 4.91], "O56": [8.03, 5.49, 7.95], "O57": [7.86, 10.2, 0.2], "O58": [9.86, 1.55, 5.19], "O59": [4.2, 8.91, 6.79], "O60": [9.37, 9.59, 5.44], "O61": [5.9, 2.95, 8.68], "O62": [3.92, 3.08, 0.32], "O63": [7.15, 2.77, 0.35], "O64": [11.04, 4.04, 7.35], "O65": [5.83, 8.32, 4.36], "O66": [7.58, 0.6, 5.98], "O67": [0.3, 1.29, 7.91], "O68": [6.65, 3.17, 6.26], "O69": [9.58, 9.92, 2.47], "O70": [3.78, 6.37, 0.36], "O71": [10.19, 1.86, 0.18], "O72": [6.25, 0.13, 8.1], "O73": [2.97, 10.47, 2.74], "O74": [1.63, 8.0, 1.54], "O75": [8.46, 1.89, 2.61], "O76": [1.28, 3.08, 5.32], "O77": [-0.26, 9.97, 10.75], "O78": [1.03, 9.05, 7.35], "O79": [1.89, 1.07, 10.51], "O80": [2.33, 6.77, 6.89], "O81": [4.07, 2.02, 6.03], "O82": [2.71, 3.54, 7.93], "O83": [0.37, 8.59, 4.12], "O84": [4.63, 8.82, 1.57], "O85": [7.16, 8.22, 7.02], "O86": [6.14, 2.79, 3.45], "O87": [6.78, 7.31, 1.72], "O88": [5.08, 0.62, 0.07], "O89": [1.14, 3.99, 0.0], "O90": [2.34, 0.1, 5.33], "Zn91": [2.28, 2.82, 9.67], "Zn92": [7.39, 9.79, 8.87], "Zn93": [10.49, 3.36, 5.53], "Zn94": [0.44, 1.03, 1.0], "Zn95": [2.74, 4.76, 0.84], "Zn96": [8.29, 6.26, 0.84], "Zn97": [6.44, 6.92, 8.48], "Zn98": [6.34, 9.05, 0.74], "Zn99": [7.48, 4.16, 9.4], "Zn100": [1.2, 10.24, 3.52], "Zn101": [8.39, 1.27, 0.77], "Zn102": [10.22, 1.29, 3.25], "Zn103": [0.48, 7.66, 5.94], "Zn104": [1.86, 7.53, 8.55], "Nb105": [9.83, 5.36, 3.58]}}, "gap_in_hse06_ev": 2.7, "gap_in_r2scan_ev": 1.5, "levels": [{"charges": "+3/+2", "above_valence_edge_in_hse06_ev": null, "below_conduction_edge_in_hse06_ev": null, "notes_on_hse06": ["Here there is no value, as a carrier is spread over the cell at charge +2."]}, {"charges": "+2/+1", "above_valence_edge_in_hse06_ev": null, "below_conduction_edge_in_hse06_ev": null, "notes_on_hse06": ["Here there is no value, as a carrier is spread over the cell at charge +2 and +1."]}, {"charges": "+1/0", "above_valence_edge_in_hse06_ev": null, "below_conduction_edge_in_hse06_ev": null, "notes_on_hse06": ["Here there is no value, as a carrier is spread over the cell at charge +1 and 0."]}], "states_in_hse06": [{"charge": "+3", "unpaired_electrons": 0, "lowest_of_the_charges_tried_at_fermi_levels": "throughout the gap", "formation_energy_in_r2scan_ev": -7.68, "correction_included_in_hse06_ev": 1.58, "bonds_of_the_added_Nb": "O at 1.84, O at 1.89, O at 1.99, O at 2.07, O at 2.12, O at 2.16 Å", "unpaired_electrons_tried_in_either_method": [0], "starts": {"HSE06": 1, "r²SCAN": 7}, "largest_force_ev_per_angstrom": 0.04, "relaxed_positions_of_atoms_that_moved_over_0.15_angstrom": {"Ga7": [7.02, 3.68, 2.08], "Ga9": [9.38, 0.24, 6.58], "Ga15": [8.91, 8.29, 6.86], "In17": [6.93, 1.53, 4.34], "In19": [1.67, 6.81, 3.25], "In21": [10.62, 3.91, 0.93], "In22": [4.38, 4.26, 3.56], "In23": [1.0, 10.42, 9.15], "In25": [3.61, 1.19, 1.44], "In26": [7.24, 5.02, 6.07], "In29": [6.06, 9.59, 6.02], "O34": [0.72, 1.31, 2.95], "O38": [9.03, 4.35, 4.97], "O40": [5.31, 0.03, 4.44], "O45": [9.08, 9.81, 7.94], "O46": [8.86, 6.96, 3.69], "O47": [5.57, 4.89, 1.94], "O48": [3.39, 7.73, 4.06], "O50": [-0.34, 3.8, 3.14], "O52": [8.82, 1.78, 7.77], "O55": [0.3, 5.96, 4.69], "O58": [10.25, 1.21, 5.33], "O60": [9.22, 9.35, 5.37], "O65": [6.04, 8.56, 4.16], "O66": [7.59, 0.45, 5.92], "O67": [0.57, 1.39, 8.26], "O68": [6.6, 2.99, 6.07], "O75": [8.32, 1.7, 2.81], "O79": [2.0, 1.02, 10.7], "O80": [2.15, 6.75, 6.81], "O85": [7.11, 8.0, 6.95], "O86": [5.87, 2.8, 3.21], "Zn93": [10.31, 3.01, 5.81], "Zn102": [10.01, 0.96, 3.42], "Zn103": [0.51, 7.8, 6.0], "Nb105": [9.94, 5.19, 3.61]}}, {"charge": "+2", "unpaired_electrons": 1, "carriers": "some spread over the cell", "bonds_of_the_added_Nb": "O at 1.84, O at 1.88, O at 1.99, O at 2.07, O at 2.11, O at 2.16 Å", "atoms_with_most_spin": [{"atom": "In25", "spin": 0.03, "from_the_added_atom_angstrom": 6.9, "bonds": "O at 2.06, O at 2.12, O at 2.13, O at 2.19, O at 2.27 Å"}], "unpaired_electrons_tried_in_either_method": [1], "starts": {"HSE06": 2, "r²SCAN": 8}, "largest_force_ev_per_angstrom": 0.008, "relaxed_positions_of_atoms_that_moved_over_0.15_angstrom": {"Ga7": [7.01, 3.69, 2.07], "Ga9": [9.39, 0.23, 6.58], "Ga11": [9.79, 8.6, 3.83], "Ga15": [8.91, 8.29, 6.86], "In17": [6.93, 1.53, 4.33], "In19": [1.67, 6.82, 3.25], "In20": [4.2, 6.81, 5.84], "In21": [10.63, 3.91, 0.92], "In22": [4.38, 4.26, 3.56], "In23": [1.0, 10.42, 9.15], "In25": [3.62, 1.19, 1.43], "In26": [7.24, 5.02, 6.06], "In29": [6.07, 9.59, 6.01], "O34": [0.72, 1.31, 2.96], "O38": [9.03, 4.35, 4.97], "O40": [5.32, 0.04, 4.44], "O45": [9.08, 9.8, 7.94], "O46": [8.86, 6.96, 3.69], "O47": [5.56, 4.9, 1.94], "O48": [3.4, 7.73, 4.06], "O50": [-0.34, 3.8, 3.13], "O52": [8.82, 1.77, 7.78], "O55": [0.3, 5.96, 4.69], "O58": [10.25, 1.2, 5.33], "O60": [9.24, 9.34, 5.38], "O65": [6.06, 8.58, 4.14], "O66": [7.6, 0.44, 5.92], "O67": [0.55, 1.37, 8.24], "O68": [6.6, 2.99, 6.06], "O75": [8.33, 1.69, 2.81], "O79": [1.99, 1.02, 10.69], "O80": [2.15, 6.75, 6.81], "O85": [7.11, 7.99, 6.94], "O86": [5.88, 2.82, 3.21], "Zn93": [10.31, 3.01, 5.8], "Zn102": [10.01, 0.95, 3.42], "Zn103": [0.52, 7.8, 6.0], "Nb105": [9.94, 5.19, 3.6]}}, {"charge": "+1", "unpaired_electrons": 0, "carriers": "some spread over the cell", "bonds_of_the_added_Nb": "O at 1.85, O at 1.88, O at 1.99, O at 2.07, O at 2.11, O at 2.15 Å", "other_minima": [{"uncorrected_energy_over_this_in_hse06_ev": 0.12, "unpaired_electrons": 2}], "unpaired_electrons_tried_in_either_method": [0, 2], "starts": {"HSE06": 4, "r²SCAN": 13}, "largest_force_ev_per_angstrom": 0.04, "relaxed_positions_of_atoms_that_moved_over_0.15_angstrom": {"Ga7": [7.01, 3.7, 2.07], "Ga9": [9.4, 0.24, 6.59], "Ga11": [9.79, 8.59, 3.84], "Ga15": [8.92, 8.28, 6.85], "In17": [6.94, 1.53, 4.33], "In19": [1.69, 6.82, 3.25], "In20": [4.2, 6.81, 5.84], "In21": [10.64, 3.91, 0.92], "In22": [4.38, 4.27, 3.56], "In23": [0.99, 10.41, 9.14], "In25": [3.62, 1.19, 1.43], "In26": [7.24, 5.02, 6.06], "In27": [1.66, 4.79, 6.53], "In29": [6.07, 9.59, 6.01], "O34": [0.71, 1.3, 2.96], "O38": [9.03, 4.35, 4.96], "O40": [5.31, 0.04, 4.44], "O45": [9.08, 9.79, 7.95], "O46": [8.86, 6.96, 3.7], "O47": [5.56, 4.9, 1.93], "O48": [3.41, 7.74, 4.07], "O50": [-0.35, 3.79, 3.13], "O52": [8.82, 1.76, 7.78], "O55": [0.3, 5.96, 4.69], "O58": [10.23, 1.21, 5.32], "O60": [9.26, 9.34, 5.39], "O65": [6.09, 8.6, 4.11], "O66": [7.61, 0.43, 5.91], "O67": [0.51, 1.34, 8.21], "O68": [6.61, 2.98, 6.06], "O75": [8.33, 1.69, 2.8], "O79": [1.99, 1.03, 10.68], "O80": [2.15, 6.75, 6.8], "O85": [7.12, 7.98, 6.92], "O86": [5.88, 2.82, 3.21], "Zn93": [10.32, 3.02, 5.79], "Zn102": [10.0, 0.94, 3.42], "Zn103": [0.52, 7.79, 6.0], "Nb105": [9.95, 5.2, 3.6]}}, {"charge": "0", "unpaired_electrons": 1, "carriers": "some spread over the cell", "bonds_of_the_added_Nb": "O at 1.87, O at 2.09, O at 2.10, O at 2.13, O at 2.14, O at 2.15 Å", "atoms_with_most_spin": [{"atom": "Nb105", "spin": 0.79}], "other_minima": [{"uncorrected_energy_over_this_in_hse06_ev": 0.73, "unpaired_electrons": 3}, {"uncorrected_energy_over_this_in_hse06_ev": 0.85, "unpaired_electrons": 3}], "unpaired_electrons_tried_in_either_method": [1, 3], "starts": {"HSE06": 5, "r²SCAN": 12}, "largest_force_ev_per_angstrom": 0.018, "relaxed_positions_of_atoms_that_moved_over_0.15_angstrom": {"Ga9": [9.44, 0.29, 6.62], "In17": [6.97, 1.54, 4.35], "In19": [1.69, 6.81, 3.29], "In22": [4.41, 4.29, 3.54], "In23": [0.93, 10.41, 9.1], "In26": [7.25, 5.04, 6.05], "In29": [6.07, 9.61, 6.01], "O34": [0.74, 1.27, 2.93], "O38": [9.04, 4.43, 5.0], "O40": [5.32, 0.06, 4.43], "O46": [8.83, 7.07, 3.7], "O47": [5.61, 4.85, 1.91], "O48": [3.41, 7.77, 4.09], "O50": [-0.29, 3.75, 3.12], "O58": [10.1, 1.31, 5.27], "O60": [9.32, 9.42, 5.43], "O65": [6.09, 8.63, 4.11], "O66": [7.61, 0.44, 5.94], "O67": [0.4, 1.27, 8.09], "O68": [6.62, 3.0, 6.06], "O75": [8.3, 1.8, 2.75], "O85": [7.13, 8.01, 6.91], "O86": [5.89, 2.82, 3.25], "Zn93": [10.33, 3.09, 5.75], "Zn102": [10.01, 1.07, 3.37], "Nb105": [9.94, 5.24, 3.59]}}]}